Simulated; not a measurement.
{"formula": "Sr2AlGeP", "space_group": "P2_1/m", "property": "point defect", "of": {"defect": "N on Ge's site"}, "method": {"name": "HSE06 supercell at one k-point, with the atoms held where r²SCAN+rVV10 left them after a search in PBEsol, and corrected for its size", "program": "VASP 6.6.1, with our DFT code for the band gap and the permittivities, and pydefect 0.10.1 for the correction"}, "notes": ["Charges from +1 to −1 were calculated, in a supercell of 50 atoms whose images lie 10.9 Å apart. There, at one mean-value k-point, away from Γ, VASP relaxed eleven defect structures with PBEsol, and then, with r²SCAN+rVV10, the best at each charge that the defect held. A relaxation stops, often at its first step in the second functional, once it is predicted to gain under 4 meV more in the first or 8 meV in the second, and that gain is counted. One that runs out of steps may have up to 50 meV left. The size correction (after Kumagai and Oba) uses a static permittivity of 17 to 22 by axis.", "Only the nearest neighbours are listed, so longer bonds may be left out."], "caution": "Some of these results are doubtful; see the notes after them.", "structure": {"cell": {"a": 7.521, "b": 4.246, "c": 9.296, "beta": 107.16}, "sites": [["Sr", "2e", 0.176, 0.25, 0.4004], ["Sr", "2e", 0.2295, 0.25, 0.9625], ["Al", "2e", 0.5078, 0.25, 0.7311], ["Ge", "2e", 0.6812, 0.25, 0.3031], ["P", "2e", 0.8235, 0.25, 0.8238]], "relaxed_in": "r²SCAN+rVV10", "starting_structure": "a calculated one from the Alexandria database"}, "values": {"host_band_gap_eV": 0.68, "stable_charges": [1, -1], "further_charges_may_be_stable": true, "transition_levels": [{"charges": "+1/-1", "above_valence_band_eV": 0.59, "below_conduction_band_eV": 0.1}]}, "ground_state": {"method": "r²SCAN+rVV10", "program": "our DFT code", "energy_above_hull_meV_per_atom": 47, "magnetic_order": "none"}, "notes_on_the_results": {"notes": ["VASP then ran HSE06 on three of the defect's structures and on the perfect cell, with the atoms held. Those are the states that were stable in r²SCAN or might become so, and the hybrid hasn't tested any other charge. The valence-band top is the perfect cell's highest level, moved by r²SCAN's step from its k-point to the true top, and the gap of 0.7 eV is HSE06's by our DFT code.", "As the Fermi level rises through the gap, the defect's charge goes from +1 to −1. (+1/−1) lies 0.59 eV above the valence-band top and 0.10 eV below the conduction-band bottom. It takes more than one electron at once, but there the charge 0 lies 0.01 eV higher, so near that a negative U isn't shown.", "Counting from the valence-band top, the study from r²SCAN+rVV10's energies, in the same gap, has (+1/0) at 0.48 eV; (0/−1) at 0.56 eV.", "At a charge of +1, it has 2 Al at 1.85 Å and 2 Sr at 3.31 to 3.45 Å, where Ge had 2 Al at 2.52 Å and 5 Sr at 3.39 to 3.56 Å (of which 3 Sr are now 3.96 to 4.62 Å away), and lies 0.7 Å off the site. At a charge of −1, it has 2 Al at 1.91 Å and 3 Sr at 2.70 to 2.81 Å, where Ge had 2 Al at 2.52 Å and 5 Sr at 3.39 to 3.56 Å (of which 3 Sr are now 4.55 to 4.75 Å away), and lies 1.4 Å off the site, and 2 Al atoms have moved 0.6 to 0.8 Å towards the defect's site.", "The level (+1/−1) lies so near the conduction-band bottom that the charge −1 may not be stable.", "The remaining notes are on the crystal's structure and ground state.", "In r²SCAN+rVV10, a gap as narrow as this crystal's is often half the real one, or less."], "on_the_method": {"known_error": "Twenty donors' levels were 0.13 eV from measured ones on average, but the eight deeper than 0.1 eV were 0.3 off and the worst 1.2."}}, "run_times": {"this_property": ["Our DFT code, r²SCAN single point, 2 runs (10 atoms): 9 s (36 k-points) and 24 s (144 k-points) on 4 vCPUs (AMD EPYC).", "Our DFT code, r²SCAN single point with band energies (10 atoms, 84 k-points, bands at 142 k-points): 16 s on 16 vCPUs (AMD EPYC).", "Our DFT code, r²SCAN single point with band energies, 3 runs (10 atoms, 84 k-points): from 18 s to 19 s (both of those: bands at 30 k-points) on 4 vCPUs (AMD EPYC), summing to 55 s.", "Our DFT code, HSE06 single point with band energies (10 atoms, 48 k-points, bands at 4 k-points): 1.9 min on 16 vCPUs (Intel Xeon).", "Our DFT code, r²SCAN single point with band energies (10 atoms, 72 k-points, bands at 4 k-points): 12 s on 4 vCPUs (Intel Xeon).", "Our DFT code, r²SCAN DFPT Γ-point phonons, permittivity and Born charges with their ground state (10 atoms, 84 k-points, 360-point k-mesh for the density and further k-points of its own for the field's response): 4.4 min on 16 vCPUs (Intel Xeon).", "pydefect, finite-size charge corrections, 12 runs: 1 to 4 s each on 4 vCPUs, summing to 34 s.", "Its runs, timed or not, include those on the perfect crystal, and the semilocal search for the defect's structures."]}}